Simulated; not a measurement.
{"formula": "BaIn2HfF8", "space_group": "P2/m", "property": "relaxed structure and formation energy", "method": {"name": "r²SCAN", "program": "dft", "known_error": "On oxides and halides in our tests, it missed measured formation enthalpies by 0.07 eV per atom and volumes by 1% on average. Its competing phases and elements may have used any of our builds. Put on one zero, their energies agreed within 0.13 meV per atom in nine of ten, but about one magnetic run in fifty ended in another state."}, "notes": ["A learned potential took the relaxation's first steps, and DFT finished it. No distortion of lower symmetry was looked for, except any that an order of spins or orbitals brings, so the crystal may be unstable against one.", "The values with spin–orbit coupling rest on a further run, with no atom moved. All the others leave it out.", "The hull is built from a list of measured and predicted phases of these elements, in the same method. Most of those were relaxed by a learned potential and then loosely by DFT, which in a few left the potential's cell as it was.", "In our tests the cohesive energies of 22 transition metals missed by 0.4 eV per atom on average, and a compound carries its elements' errors in proportion.", "A label such as F1 counts that element's sites, in the structure's order.", "The formation energy is relative to bcc Ba, tetragonal In, hcp Hf and F₂ molecules.", "Our list of phases has no other structure of this formula, so none was compared.", "The gap of a halide in r²SCAN is typically 25 to 35% too narrow, by our tests."], "structure": {"cell": {"a": 4.45, "b": 7.873, "c": 6.467, "beta": 93.54}, "sites": [["Ba", "1a", 0, 0, 0], ["In", "2l", 0.5, 0.2502, 0.5], ["Hf", "1b", 0, 0.5, 0], ["F", "2m", 0.4951, 0, 0.2463], ["F", "2n", 0.3817, 0.5, 0.1772], ["F", "4o", 0.1079, 0.3032, 0.8159]], "relaxed_in": "r²SCAN", "before_relaxation": {"source": "a calculated one from the Alexandria database", "space_group": "P2/m", "cell": {"a": 4.645, "b": 7.927, "c": 6.511, "beta": 93.36}, "sites": [["Ba", "1a", 0, 0, 0], ["In", "2l", 0.5, 0.2512, 0.5], ["Hf", "1b", 0, 0.5, 0], ["F", "2m", 0.4778, 0, 0.2457], ["F", "2n", 0.3643, 0.5, 0.1775], ["F", "4o", 0.1142, 0.3053, 0.8178]]}}, "values": {"formation_energy_eV_per_atom": -3.28, "energy_above_hull_meV_per_atom": 140, "cohesive_energy_eV_per_atom": 4.97, "band_gap_eV": 2.41, "gap_is_direct": false, "least_direct_gap_eV": 2.49, "density_g_per_cm3": 5.12, "volume_Å3_per_atom": 18.84, "magnetic_order": "none", "formation_energy_with_spin_orbit_eV_per_atom": -3.275, "band_gap_with_spin_orbit_eV": 2.39, "least_direct_gap_with_spin_orbit_eV": 2.48, "dimensions_of_bonding": 3, "is_polar": false, "nearest_neighbours_Å": {"Hf–F": 1.99, "In–F": 2.56, "Ba–F": 2.64}, "neighbours": {"Ba": "8 F (2 at 2.64, 4 at 2.72 and 2 at 2.83 Å)", "In": "6 F (2 at 2.56, 2 at 2.80 and 2 at 2.89 Å) [2 more F at 3.31 Å]", "Hf": "6 F (2 at 1.99 and 4 at 2.03 Å) [HfF₆ octahedron, angles 80 to 100°]", "F1": "2 In at 2.56 Å and 2 Ba at 2.64 and 2.83 Å", "F2": "1 Hf at 1.99 Å and 2 In at 2.89 Å", "F3": "1 Hf at 2.03 Å, 1 Ba at 2.72 Å and 1 In at 2.80 Å"}, "shortest_distances_of_other_pairs_Å": {"In–In": 3.93, "Ba–Hf": 3.94}, "lowest_mixture_of_other_formulas": [{"formula": "BaHfF6", "space_group": "P2_1/c", "share_of_atoms": 0.667, "formation_energy_eV_per_atom": -4.192, "structure_is_by_analogy": true}, {"formula": "InF2", "space_group": "C2/c", "share_of_atoms": 0.25, "formation_energy_eV_per_atom": -2.498, "structure_is_from": "Alexandria"}, {"formula": "In", "share_of_atoms": 0.083}], "energy_above_that_mixture_meV_per_atom": 140}, "notes_on_the_results": {"notes": ["Through its 8 F, Ba shares edges with 2 Ba, 4 In and 2 Hf, and corners with 4 In. Through its 6 F, In shares edges with 2 Ba and 2 In, and corners with 2 Ba and 4 Hf. Through its 6 F, Hf shares edges with 2 Ba, and corners with 8 In.", "No moments survive from a start with parallel spins.", "The band gap is indirect, from the zone-boundary point k = (0.5, 0, −0.5) to the zone-boundary point k = (0.5, 0, 0). The least direct gap lies at the zone-boundary point k = (0.5, 0, 0). Here k is in the reciprocal axes of the conventional cell."]}, "run_times": {"relaxation_and_ground_state": ["The learned potential PET-MAD, first guess at the structure, which DFT may not use (12 atoms): 12 s on 4 vCPUs (AMD EPYC).", "r²SCAN single point, 2 runs (12 atoms): 8 s (24 k-points) and 16 s (40 k-points, spin-polarised) on 4 vCPUs (AMD EPYC).", "r²SCAN relaxation (12 atoms, 40 k-points, 7 steps): 18 s on 4 vCPUs (AMD EPYC).", "r²SCAN relaxation (12 atoms, 180 k-points, 2 steps): 10 s on 16 vCPUs (AMD EPYC).", "r²SCAN single point with band energies (12 atoms, 40 k-points, bands at 108 k-points): 11 s on 16 vCPUs (AMD EPYC).", "r²SCAN single point with band energies, 2 runs (12 atoms, 40 k-points, bands at 33 k-points): 16 to 18 s each on 4 vCPUs (AMD EPYC).", "r²SCAN+SOC single point with band energies (12 atoms, 24 k-points, bands at 14 k-points): 13 s on 16 vCPUs (AMD EPYC).", "Together these used 15 vCPU-minutes."]}}